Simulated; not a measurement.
{"formula": "AgTiS2", "space_group": "R-3m", "property": "Bader charges", "method": {"name": "r²SCAN, with Bader's analysis of the density", "program": "our DFT code", "known_error": "In our tests on over 100 crystals, our DFT code's and VASP's mean charges of an element differed by 0.01 e in the median, and by about 0.3 e at most, in perchlorates, where our DFT code's match a calculation with all the electrons."}, "notes": ["A Bader charge is not an oxidation state: in a salt it's usually smaller, and in an alloy it also counts how the atoms share the space.", "Our own script averages the atoms' charges, and gives any maximum of the density on a bond between two like atoms of a non-metal or metalloid to those atoms.", "Electrons between the atoms, as in an electride, count as an atom's unless the density has a maximum there."], "values": {"mean_charges_e": {"Ag": 0.31, "Ti": 1.75, "S": -1.03}, "mean_basin_volumes_Å3": {"Ag": 23.3, "Ti": 9.0, "S": 22.3}}, "structure": {"cell": {"a": 3.401, "c": 23.055}, "sites": [["Ag", "3a", 0, 0, 0], ["Ti", "3b", 0, 0, 0.5], ["S", "6c", 0, 0, 0.1043]], "relaxed_in": "r²SCAN", "starting_structure": "a calculated one from the Alexandria database"}, "ground_state": {"method": "r²SCAN", "program": "our DFT code", "energy_above_hull_meV_per_atom": 67, "magnetic_order": "none"}, "run_times": {"this_property": ["Our DFT code, r²SCAN single point with Bader charges (4 atoms, 3,200 k-points): 17 s on 4 vCPUs (AMD EPYC)."]}}